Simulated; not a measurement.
{"formula": "In2Mo3O12", "space_group": "Pbcn", "property": "effective masses", "method": {"name": "r²SCAN without spin–orbit coupling or phonons, as the bare bands' conductivity masses, averaged over each edge's carriers at 300 K", "program": "The DFT code and BoltzTraP2 26.3.1"}, "notes": ["A carrier's mass is the harmonic mean over directions.", "The distance to the next band is the least at one k-point, among the states within 0.1 eV of the edge.", "A density-of-states mass gives the effective density of states at 300 K, and can lie under the conductivity mass where a band isn't parabolic.", "Coordinates of k are in the reciprocal axes of the conventional cell.", "The remaining notes are on the crystal's structure and ground state.", "In a wide-gap oxide of Ti, V, Nb, Ta, Mo or W, the gap in r²SCAN is typically 0 to 15% below the measured edge of absorption, by our tests."], "caution": "Some of these results are doubtful; see the notes after them.", "values": {"electron_mass_mₑ": 8.5, "electron_masses_by_direction_mₑ": {"along c": 6.7, "along a": 8.8, "along b": 11}, "electron_density_of_states_mass_mₑ": 8.4, "effective_density_of_conduction_states_at_300_K_per_cm3": 6.1e+20, "conduction_bottom_at": "near k = (0, 0.38, 0)", "distance_to_the_next_conduction_band_eV": 0.0, "hole_mass_mₑ": 10, "hole_masses_by_direction_mₑ": {"along b": 8.9, "along c": 9.2, "along a": 13}, "hole_density_of_states_mass_mₑ": 6.6, "effective_density_of_valence_states_at_300_K_per_cm3": 4.3e+20, "valence_top_at": "Γ", "distance_to_the_next_valence_band_eV": 0.0}, "structure": {"cell": {"a": 13.339, "b": 9.675, "c": 9.765}, "sites": [["In", "8d", 0.1192, 0.2492, 0.0372], ["Mo", "4c", 0, 0.9754, 0.25], ["Mo", "8d", 0.1457, 0.4, 0.3786], ["O", "8d", 0.0281, 0.3273, 0.4159], ["O", "8d", 0.056, 0.1282, 0.8767], ["O", "8d", 0.0928, 0.0814, 0.1759], ["O", "8d", 0.1409, 0.4195, 0.9029], ["O", "8d", 0.1757, 0.3669, 0.2057], ["O", "8d", 0.2364, 0.3268, 0.4877]], "relaxed_in": "r²SCAN", "starting_structure": "a calculated one from the Materials Cloud three-dimensional crystals database, as copied in the data set Massive Atomic Diversity"}, "ground_state": {"method": "r²SCAN", "program": "dft", "energy_above_hull_meV_per_atom": 0, "magnetic_order": "none"}, "notes_on_the_results": {"notes": ["A check of the slopes at some points suggests that the interpolation makes the electrons about 10% too heavy."], "on_the_method": {"known_error": "We have no test on bands as narrow as its electrons' and holes', whose masses depend strongly on the functional, and whose real carriers often hop as small polarons."}}, "run_times": {"this_property": ["r²SCAN single point with band energies, 8 runs (68 atoms, 8 k-points): from 24 s (bands at 1 k-point) to 6.1 min (bands at 98 k-points) on 16 vCPUs (AMD EPYC), summing to 30 min.", "BoltzTraP2, band interpolation and Boltzmann transport (68 atoms, 47 bands, 156 irreducible k-points): 7 s on 4 vCPUs (AMD EPYC).", "Together these used 7.9 vCPU-hours."]}}